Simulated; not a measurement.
{"formula": "Rb3Dy3NpS8", "space_group": "R-3m", "property": "Bader charges", "method": {"name": "r²SCAN+rVV10, with Bader's analysis of the density", "program": "Our DFT code (and our DFT code for the ground state's spin–orbit coupling)", "known_error": "In our tests on ten compounds of lanthanides with 4f in the core, our DFT code's charge on the lanthanide was 0.03 to 0.08 e higher than VASP's, and no other element's differed by more."}, "notes": ["Sites are numbered by element in the order of the structure's list, and are given only where an element's atoms differ by 0.05 e or more.", "A Bader charge is not an oxidation state: in a salt it's usually smaller, and in an alloy it also counts how the atoms share the space.", "Our own script averages the atoms' charges, and gives any maximum of the density on a bond between two like atoms of a non-metal or metalloid to those atoms.", "The values leave out spin–orbit coupling.", "The remaining notes are on the crystal's structure and ground state.", "Dy is calculated as trivalent, with its 4f electrons held in the core, so their moment and levels are left out. Its PAW file is pslibrary's, regenerated with an added f projector that was set by agreement with VASP.", "A partly filled 5f shell has several states in r²SCAN, and a calculation can end in one that is up to 0.1 eV per atom above the lowest, with another gap and another ranking of the magnetic orders.", "The ground state's moments on neptunium are the spins alone, without the orbital moments that spin–orbit coupling brings. The real moments on neptunium, and their order, may be quite different, or they may vanish.", "r²SCAN puts the filled 5f levels of neptunium too high and the empty ones too low, so the real gap may be much wider than r²SCAN's.", "With spin–orbit coupling a gap in r²SCAN+rVV10 is usually too narrow, so it needn't be nearer the real one than the gap without.", "r²SCAN+rVV10 can choose the wrong magnetic order, or give one to a crystal that really has none."], "caution": "The crystal's structure or ground state is in some doubt; see the notes after the results.", "values": {"mean_charges_e": {"Rb": 0.82, "Dy": 1.97, "Np": 2.04, "S": -1.3}, "charges_of_unlike_sites_e": {"S1": -1.38, "S2": -1.27}, "mean_basin_volumes_Å3": {"Rb": 27.9, "Dy": 15.8, "Np": 19.0, "S": 33.0}}, "structure": {"cell": {"a": 8.016, "c": 23.132}, "sites": [["Rb", "9d", 0.5, 0, 0.5], ["Dy", "9e", 0.5, 0, 0], ["Np", "3a", 0, 0, 0], ["S", "6c", 0, 0, 0.2695], ["S", "18h", 0.1645, 0.8355, 0.0631]], "relaxed_in": "r²SCAN+rVV10", "starting_structure": "a calculated one from the Alexandria database"}, "ground_state": {"method": "r²SCAN+rVV10", "program": "Our DFT code, and our DFT code for spin–orbit coupling", "energy_above_hull_meV_per_atom": 4, "magnetic_order_without_4f_moments": "antiferromagnetic", "kind_of_order_is_decided_in_this_method": false}, "notes_on_the_results": {"notes": ["The basins leave out 3% of the cell, where the density is under 0.001 electrons per bohr³.", "The remaining notes are on the crystal's structure and ground state.", "The magnetic order is undecided, since the states that were compared may fill their orbitals differently.", "The earlier builds can't add it with PAW files that hold 4f electrons in the core. The runs started from the ground state's moments, but not from its filling of the f orbitals, and may have ended in another. The two runs' gaps are 1.41 eV with the coupling and 1.58 eV without it, and the gap that is given adds that change to the ground state's own. The run with the coupling was started afresh, and also from the state without it. The starts ended within 0.1 meV per atom of each other, and the first is given."]}, "run_times": {"this_property": ["Our DFT code, r²SCAN+rVV10 single point with Bader charges (30 atoms, 64 k-points, spin-polarised): 2.8 min on 16 vCPUs (Intel Xeon)."]}}